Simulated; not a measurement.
{"material": "amorphous Zr₅₆Mg₄₄ oxide", "family": "amorphous high-κ oxides", "design": {"base": "Zr", "second": "Mg", "second_percent": 44, "third": null, "third_percent": 0, "fourth": null, "fourth_percent": 0, "nitrogen": 0}, "nominal_atomic_percent": {"Mg": 17.19, "O": 60.94, "Zr": 21.88}, "method": "One cell of this glass, which learned potentials quenched from the melt and DFT then relaxed. One cell's values scatter about the glass's. Springs kept the hot anions from pairing. So fast a quench leaves more disorder than a real glass has, and the composition may really crystallise or unmix. VASP then calculated the cells in r²SCAN+rVV10 at one k-point, without spin. A cell counts as relaxed if no force is over 0.15 eV/Å. A learned potential proposes how the ions follow a strain or a field, and directions in which it slides are pinned. That can leave one cell's modulus a fifth too high. The moduli are Voigt's averages, an upper bound. Neighbours are counted within 1.32 times the cation's usual distance to its three nearest anions, and their means are over the cations. The mean bond length averages each kind of bond's median. The formation energy is from the elements' crystals and molecules, whose runs had their own cutoff and k-meshes, with no correction. The electrons' responses are plain r²SCAN's. The spectrum is of independent electrons on a finer mesh, with the empty bands raised by HSE06's shift. Tauc's line is fitted where α is 30,000 to 200,000 per cm, and no gap is given where it ends well below the cells' lowest transitions. The index is at 633 nm, from ε∞ in a finite field, with that spectrum's dispersion.", "check_against_measurements": {"summary": "Against measurements on dense films and bulk glasses of oxides and oxynitrides, this method's mean error, and its root-mean-square error in a change, were: density 1% low and 5% (45 cases); Young's modulus 18% low and 21% (29 cases); index 1% high and 3% (34 cases); dielectric constant κ 3% low and 37% (76 cases); Tauc gap 13% low and 23% (31 cases, and 1 with no value). Over amorphous materials of all sorts, they were 1% high and 2% for 50 bond lengths, and 1% high and 13% for 53 coordination numbers. No formation energy or thermal conductivity was compared.", "properties": {"density": {"bar": "met", "least_change_taken_as_resolved": "12%"}, "Young's modulus": {"bar": "missed, with an error in a change of 21% (23% among films), against a bar of 11% and 64% for predicting no change", "least_change_taken_as_resolved": "26%"}, "refractive index": {"bar": "missed, with an error in a change of 4.1% among films, against a bar of 3.5% and 19% for predicting no change", "least_change_taken_as_resolved": "7%"}, "dielectric constant κ": {"bar": "missed, with an error in a change of 37% (45% among films), against a bar of 15% and 90% for predicting no change", "least_change_taken_as_resolved": "57%"}, "Tauc gap": {"bar": "missed, with an error in a change of 23%, against a bar of 9% and 39% for predicting no change", "least_change_taken_as_resolved": "26%"}, "mean bond length": {"bar": "missed, with an error in a change of 2.7% among films, against a bar of 2% and 22% for predicting no change", "least_change_taken_as_resolved": "4%"}, "mean coordination number": {"bar": "missed, with an error in a change of 13% (15% among films), against a bar of 10% and 69% for predicting no change", "least_change_taken_as_resolved": "17%"}}}, "known_limit": "In the comparison with measurements, five of nine films with much La or Zr had a calculated κ of 1.6 to 1.8 times the measured one, though two of LaLuO₃ had a third too little. So a rise in κ that comes from adding either may not be real.", "atoms_in_the_cell": {"Mg": 18, "O": 62, "Zr": 22}, "density_g_per_cm3": 4.567, "youngs_modulus_gpa": 138.486, "mean_coordination": 5.575, "mean_bond_length_angstrom": 2.083, "formation_energy_ev_per_atom": -3.386, "static_dielectric_constant": 17.798, "refractive_index": 1.996, "tauc_gap_ev": 5.257, "bulk_modulus_gpa": 119.202, "shear_modulus_gpa": 53.004, "electronic_dielectric_constant": 3.865, "hse06_gap_between_levels_at_gamma_ev": 5.074, "failures": [], "structure_from_the_learned_potential": {"cubic_cell_side_angstrom": 10.8, "positions_angstrom": {"Mg": [[2.406, 1.108, 3.893], [8.91, 7.66, 9.709], [2.084, 4.457, 6.412], [6.901, 7.154, 7.552], [4.974, 1.55, 3.278], [7.206, 10.582, 2.774], [10.286, 3.238, 4.103], [2.125, 9.37, 5.545], [9.897, 7.601, 3.803], [6.812, 5.222, 10.468], [7.145, 3.249, 2.468], [3.691, 7.139, 0.72], [4.109, 1.737, 6.612], [9.329, 8.044, 6.404], [7.811, 5.703, 4.61], [9.4, 5.645, 1.773], [2.82, 3.0, 9.119], [8.04, 10.314, 7.815]], "O": [[1.09, 7.725, 9.568], [10.347, 9.024, 4.998], [4.475, 10.598, 6.911], [7.098, 0.195, 6.165], [7.6, 4.861, 1.475], [1.381, 0.43, 5.699], [2.116, 8.78, 7.384], [1.918, 6.141, 0.614], [5.068, 3.527, 2.832], [0.315, 6.826, 2.578], [10.712, 4.258, 2.388], [4.947, 7.907, 7.273], [5.963, 3.019, 5.77], [7.742, 0.91, 9.207], [0.176, 3.795, 5.98], [3.62, 1.991, 10.624], [7.201, 3.497, 9.488], [2.507, 3.731, 1.888], [1.197, 3.576, 10.283], [10.031, 4.358, 8.793], [0.733, 1.84, 3.243], [9.065, 0.377, 2.823], [5.671, 9.882, 3.714], [7.276, 8.77, 8.866], [8.351, 3.711, 4.188], [9.103, 6.751, 7.972], [6.044, 5.728, 8.698], [7.319, 7.151, 0.162], [8.332, 3.046, 7.166], [10.477, 1.286, 8.453], [4.948, 10.442, 9.994], [6.857, 1.557, 3.483], [10.115, 9.283, 10.4], [3.851, 8.655, 4.942], [8.278, 6.895, 3.006], [7.371, 8.241, 5.957], [5.11, 5.583, 0.897], [10.52, 9.362, 2.132], [2.318, 10.552, 9.248], [2.642, 4.868, 4.548], [7.52, 10.155, 0.858], [3.802, 4.598, 9.757], [9.572, 2.096, 0.444], [2.315, 2.621, 7.271], [5.895, 5.765, 3.984], [3.724, 0.419, 2.28], [7.378, 5.376, 6.502], [10.081, 6.464, 0.083], [5.999, 2.461, 0.799], [9.803, 9.501, 7.614], [2.559, 8.965, 0.994], [9.666, 6.298, 5.339], [3.231, 7.02, 2.733], [9.753, 1.408, 5.266], [0.962, 0.699, 0.764], [5.023, 2.393, 8.289], [3.788, 2.153, 4.718], [1.923, 9.94, 3.648], [1.962, 5.606, 8.017], [5.303, 8.242, 1.599], [4.368, 4.836, 6.77], [4.302, 7.774, 9.742]], "Zr": [[9.079, 2.561, 9.273], [9.557, 10.785, 0.901], [0.464, 1.85, 6.726], [5.722, 9.337, 5.698], [6.462, 6.539, 2.169], [0.636, 9.461, 8.657], [2.847, 0.161, 0.404], [0.79, 5.528, 9.704], [4.278, 3.717, 0.898], [1.88, 5.557, 2.736], [7.724, 1.947, 5.298], [0.647, 8.004, 0.862], [10.699, 10.655, 3.955], [5.915, 1.539, 9.858], [4.028, 6.111, 8.398], [3.844, 9.361, 8.331], [6.292, 8.868, 10.62], [3.766, 9.066, 3.015], [6.332, 3.96, 7.595], [4.613, 4.276, 4.673], [9.375, 5.022, 6.902], [0.708, 2.741, 1.276]]}}, "structure_relaxed_by_dft": {"cubic_cell_side_angstrom": 10.77, "positions_angstrom": {"Mg": [[2.435, 1.106, 3.898], [8.873, 7.607, 9.723], [2.086, 4.434, 6.38], [6.762, 7.16, 7.503], [4.959, 1.624, 3.229], [7.163, 10.541, 2.771], [10.276, 3.22, 4.078], [1.864, 9.227, 5.463], [9.888, 7.64, 3.779], [6.791, 5.2, 10.453], [7.153, 3.213, 2.429], [3.673, 7.107, 0.718], [4.011, 1.679, 6.627], [9.422, 8.034, 6.413], [7.822, 5.681, 4.625], [9.374, 5.628, 1.825], [2.69, 3.052, 9.12], [7.933, 10.206, 7.735]], "O": [[1.126, 7.752, 9.593], [10.536, 8.987, 4.999], [4.482, 10.553, 6.963], [7.023, 0.232, 6.12], [7.583, 4.847, 1.48], [1.429, 0.451, 5.651], [1.994, 8.774, 7.344], [1.902, 6.128, 0.603], [5.091, 3.571, 2.823], [0.336, 6.802, 2.606], [10.705, 4.239, 2.382], [4.883, 7.865, 7.216], [6.048, 3.152, 5.69], [7.689, 0.833, 9.162], [0.192, 3.782, 5.952], [3.59, 1.983, 10.532], [7.145, 3.448, 9.483], [2.514, 3.659, 1.883], [1.157, 3.658, 10.268], [9.975, 4.269, 8.777], [0.741, 1.824, 3.235], [9.018, 0.416, 2.79], [5.703, 9.713, 3.71], [7.292, 8.636, 8.845], [8.361, 3.723, 4.151], [9.652, 6.724, 8.06], [6.046, 5.727, 8.689], [7.291, 7.124, 0.192], [8.324, 3.009, 7.142], [10.508, 1.237, 8.457], [4.889, 10.39, 9.972], [6.824, 1.54, 3.481], [10.031, 9.236, 10.36], [3.73, 8.74, 4.969], [8.258, 6.904, 3.017], [7.408, 8.314, 6.055], [5.085, 5.566, 0.902], [10.405, 9.309, 2.137], [2.269, 10.517, 9.236], [2.634, 4.86, 4.532], [7.452, 10.127, 0.85], [3.874, 4.515, 9.705], [9.506, 2.078, 0.419], [2.299, 2.613, 7.266], [5.902, 5.808, 4.034], [3.768, 0.428, 2.27], [7.475, 5.448, 6.591], [10.023, 6.461, 0.149], [5.949, 2.389, 0.815], [9.747, 9.579, 7.529], [2.569, 8.94, 0.999], [9.657, 6.331, 5.324], [3.227, 6.997, 2.741], [9.741, 1.412, 5.228], [0.95, 0.693, 0.773], [5.086, 2.341, 8.166], [3.821, 2.155, 4.734], [1.891, 9.943, 3.545], [1.97, 5.552, 8.003], [5.27, 8.21, 1.566], [4.377, 4.824, 6.757], [4.268, 7.736, 9.693]], "Zr": [[9.016, 2.493, 9.205], [9.467, 10.753, 0.871], [0.465, 1.811, 6.697], [5.671, 9.324, 5.7], [6.442, 6.533, 2.179], [0.555, 9.489, 8.652], [2.854, 0.155, 0.411], [0.656, 5.628, 9.607], [4.277, 3.689, 0.883], [1.877, 5.509, 2.705], [7.708, 1.956, 5.277], [0.664, 7.983, 0.883], [10.688, 10.666, 3.876], [5.862, 1.51, 9.8], [3.998, 6.057, 8.393], [3.725, 9.295, 8.29], [6.236, 8.827, 10.578], [3.741, 9.032, 3.021], [6.329, 3.958, 7.581], [4.624, 4.308, 4.665], [9.456, 5.021, 6.888], [0.693, 2.735, 1.226]]}}, "run_times": ["melt and quench on the learned potential PET-MAD-S 1.6 (with VASP's single points, to correct its pressure), 6 runs (100 to 102 atoms): 5,634 to 13,829 s each on 4 vCPUs (AMD EPYC).", "r²SCAN+rVV10 relaxation in VASP, 6 runs (100 to 102 atoms): 382 to 948 s each on 16 vCPUs (AMD EPYC, Intel Xeon).", "r²SCAN response to a field in VASP, 4 runs (100 to 102 atoms): 1,739 to 2,949 s each on 16 vCPUs (AMD EPYC).", "r²SCAN+rVV10 force constants in VASP, 4 runs (100 to 102 atoms): 580 to 660 s each on 16 vCPUs (AMD EPYC).", "r²SCAN+rVV10 elastic constants in VASP, 6 runs (100 to 102 atoms): 754 to 1,107 s each on 16 vCPUs (AMD EPYC, Intel Xeon).", "HSE06 levels in VASP, 4 runs (100 to 102 atoms): 189 to 329 s each on 16 vCPUs (AMD EPYC).", "r²SCAN optical spectrum in VASP, 4 runs (100 to 102 atoms): 720 to 873 s each on 16 vCPUs (AMD EPYC)."]}